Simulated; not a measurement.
{"formula": "In3GaN4", "space_group": "Cm", "property": "point defect", "of": {"defect": "Mg on In's site", "site": ["In", "2a", 0, 0, 0]}, "method": {"name": "r²SCAN supercell at one k-point, searched from several starting structures in PBEsol, relaxed in VASP, given its energies by single points in our DFT code, corrected for its size, and set against HSE06's band edges, with VASP's changes of energy in a larger supercell of 144 atoms", "program": "VASP 6.6.1 for the supercells' structures, with our DFT code for their energies, our DFT code for the band edges and the permittivity, and pydefect 0.10.1 for the correction", "known_error": "Twenty-four acceptors' levels were 0.26 eV from measured ones on average, and mostly too deep; formation energies were 0.5 eV off for Schottky and Frenkel pairs, nearly all in halides, and a like calculation of neutral oxygen vacancies was 0.8 eV off; those tests had no larger supercell, with which 21 acceptors' error fell from 0.22 to 0.16 eV. All those tests but the oxygen vacancies' had VASP's energies for the supercells, and not our DFT code's. The cells weren't relaxed again in our DFT code, which would usually change the energies only slightly."}, "notes": ["Only the nearest neighbours are listed, so longer bonds may be left out. An element's sites are numbered in the order in which the structure lists them."], "caution": "Some of these results are doubtful; see the notes after them.", "structure": {"cell": {"a": 12.681, "b": 3.449, "c": 5.992, "beta": 117.93}, "sites": [["In", "2a", 0, 0, 0], ["In", "2a", 0.2441, 0, 0.9068], ["In", "2a", 0.4888, 0, 0.4893], ["Ga", "2a", 0.7457, 0, 0.4176], ["N", "2a", 0.1947, 0, 0.2137], ["N", "2a", 0.4337, 0, 0.0975], ["N", "2a", 0.6827, 0, 0.6624], ["N", "2a", 0.9213, 0, 0.5933]], "relaxed_in": "r²SCAN", "starting_structure": "an ordered model of a disordered alloy, made by putting other elements into a structure from the Materials Project or the Crystallography Open Database and relaxing it with the learned potential PET-OMat"}, "values": {"host_band_gap_eV": 1.01, "stable_charges": [0, -1], "transition_levels": [{"charges": "0/-1", "above_valence_band_eV": 0.06, "below_conduction_band_eV": 0.95, "kind": "shallow acceptor"}], "formation_energy_with_fermi_level_at_valence_band_top_eV": {"0": 1.76, "-1": 1.82}, "formation_energy_with_fermi_level_in_mid_gap_eV": 1.32, "growth_for_these_energies": {"chemical_potentials_from_elements_at_0_K_eV": {"Mg": -1.4, "In": 0.0}, "in_equilibrium_with": ["the phases into which the crystal would decompose, in its place", "elemental In", "solid GaN from the Materials Project", "solid Mg₃N₂ from the Materials Project"]}}, "ground_state": {"method": "r²SCAN", "program": "our DFT code", "energy_above_hull_meV_per_atom": 47, "magnetic_order": "none"}, "notes_on_the_results": {"notes": ["Charges from +1 to −1 were calculated, in a supercell of 72 atoms whose images lie 10.3 Å apart. There, at one mean-value k-point, away from Γ, VASP relaxed 42 defect structures with PBEsol, and then, with r²SCAN, the best at each charge that the defect held. A relaxation stops, often at its first step in the second functional, once it is predicted to gain under 4 meV more in the first or 8 meV in the second, and that gain is counted. One that runs out of steps may have up to 50 meV left. The size correction (after Kumagai and Oba) uses a static permittivity of 11.9 to 13.2 by axis, from our DFT code's perturbation theory with r²SCAN. That functional gives this crystal a direct gap of only 0.33 eV, so the permittivity is a rough one, from a coarse k-mesh that avoids the points of high symmetry. Each of three sites of In had its own search through the charges. The numbers here are for the site In1, on which the defect costs least in r²SCAN, to within 0.05 eV, at a charge of −1.", "Aligned by the mean electrostatic potential, HSE06's valence-band top lies 0.49 eV below r²SCAN's, and its conduction-band bottom 0.18 eV above r²SCAN's, whose gap is 0.34 eV with the supercell's settings. Unless it is said below, a deep level stays put while those edges move, so its depth changes by that edge's shift.", "The formation energies and levels are from single points in our DFT code with r²SCAN, at the same k-point, on the structures that VASP relaxed: the perfect cell's and the defect's at charges of +1, 0 and −1. The elements' energies are our DFT code's too, as the chemical potentials are. The structures, the spins, the orbitals that decide which states count, the band masses and the changes in the larger supercell are VASP's. So are r²SCAN's own gap and band edges above. Any other structure's energy is VASP's, plus the two codes' difference at the nearest of those charges.", "With r²SCAN, VASP also relaxed the states that are stable or nearly so in a larger supercell, of 144 atoms whose images lie 13.2 Å apart, and corrected them likewise. That changed their energies by −0.01 eV at −1. The results include those changes, while the structures and any other state's energy are the first cell's. Counting from the valence-band top, the first cell alone gave (0/−1) shallow, about 0.058 eV from the valence-band top by a hydrogen-like model.", "The level (0/−1) is shallow: no deeper state of its hole was found by a search that began in PBEsol, and a hydrogen-like model with a calculated band mass of 0.66 free-electron masses binds it by roughly 0.058 eV.", "At a charge of −1, it has 4 N at 2.03 to 2.13 Å, where In had 4 N at 2.12 to 2.18 Å.", "By these energies the crystal can't form from N₂ at 1000 K and 1 bar (−1.03 eV for N), so, of the growths that its competing phases allow, the one that needs the least of that gas is taken, whether or not it is the best. These energies put the crystal 47 meV per atom above its competing phases of other formulas, so it is taken as level with them, which narrows the chemical potentials' range or fixes them.", "The levels on the other sites are only for information, and are from r²SCAN's energies in the first supercell, counted from HSE06's valence-band top. On In3 it costs 0.02 eV more in mid-gap, and has (0/−1) shallow, about 0.058 eV from the valence-band top by a hydrogen-like model. On In2 it costs 0.04 eV more in mid-gap, and has (0/−1) shallow, about 0.058 eV from the valence-band top by a hydrogen-like model.", "With the Fermi level at the valence-band top, the formation energy is 2.79 eV at a charge of +1. By these runs that charge is never stable, and in a larger cell the defect may not keep it.", "The remaining notes are on the crystal's structure and ground state.", "Another structure of this formula, one from the Materials Project in space group P6_3mc, lies 26 meV per atom below the crystal.", "In r²SCAN, a gap as narrow as this crystal's is often half the real one, or less."]}, "run_times": {"this_property": ["Our DFT code, r²SCAN single point, 5 runs: from 6 s (8 atoms, 80 k-points) to 39 s (72 atoms, 1 k-point, spin-polarised) on 4 vCPUs (Intel Xeon), summing to 2.1 min.", "Our DFT code, HSE06 single point with band energies (8 atoms, 135 k-points, bands at 1 k-point): 65 s on 16 vCPUs (AMD EPYC).", "Our DFT code, r²SCAN single point with band energies (8 atoms, 225 k-points, bands at 4 k-points): 16 s on 4 vCPUs (Intel Xeon).", "Our DFT code, r²SCAN DFPT permittivity and Born charges with their ground state (8 atoms, 80 k-points): 64 s on 16 vCPUs (AMD EPYC).", "Our DFT code, r²SCAN DFPT Γ-point phonons with their ground state (8 atoms, 80 k-points): 5.4 min on 16 vCPUs (AMD EPYC).", "pydefect, finite-size charge corrections, 43 runs: 2 to 3 s each on 4 vCPUs, summing to 96 s.", "Its runs, timed or not, include those on the perfect crystal, and any on an element, but not those behind its hull of competing phases."]}}